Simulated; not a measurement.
{"formula": "OsOF5", "space_group": "Pna2_1", "property": "magnetic ordering temperature, exchange couplings and magnons", "method": {"name": "r²SCAN+rVV10 fit to collinear orders' energies, with a classical Monte Carlo", "program": "The DFT code and UppASD 6.0.2", "known_error": "On insulators in our tests, it came within a quarter of the measured ordering temperature for 8 of 17, and was mostly too high."}, "notes": ["These values belong to the calculated collinear order, which may well not be the real one, and another order would have others.", "The couplings are from the energies of collinear orders, with the relaxed crystal held. 15 runs were made, in cells of up to 56 atoms. The k-meshes have 12 to 27 points.", "The Curie–Weiss temperature is much rougher than an ordering temperature, and can have the wrong sign where couplings compete.", "A coupling's neighbours are the number of such pairs that an atom of its first site has, on average.", "With the same couplings, quantum spins S would have mean-field and Curie–Weiss temperatures (S + 1)/S times as large as these classical ones.", "The values leave out spin–orbit coupling.", "The remaining notes are on the crystal's structure and ground state.", "Without a U, the gap in r²SCAN+rVV10 of a compound with moments on an open d shell can be several times too narrow.", "With spin–orbit coupling a gap in r²SCAN+rVV10 is usually too narrow, so it needn't be nearer the real one than the gap without.", "The magnetic orders were compared without spin–orbit coupling, which is strong on Os, and can change which is lowest.", "r²SCAN+rVV10 can choose the wrong magnetic order, or give one to a crystal that really has none."], "caution": "The crystal's structure or ground state is in some doubt; see the notes after the results.", "values": {"curie_temperature_K": 3.7, "mean_field_temperature_K": 5.2, "curie_weiss_temperature_K": 5.2, "model_keeps_the_order": true, "magnon_bandwidth_meV": 4.5, "spin_wave_stiffness_meV_Å2": 9.1, "exchange_stiffness_pJ_per_m": 0.04, "mean_spins_with_what_they_induce_μB": {"Os": 1.0}, "chief_couplings": [{"pair": "Os–Os", "distance_Å": 4.83, "neighbours": 2, "J_meV": 0.31}, {"pair": "Os–Os", "distance_Å": 4.83, "neighbours": 2, "J_meV": 0.11}, {"pair": "Os–Os", "distance_Å": 4.83, "neighbours": 2, "J_meV": -0.02}, {"pair": "Os–Os", "distance_Å": 5.28, "neighbours": 2, "J_meV": 0.16}, {"pair": "Os–Os", "distance_Å": 5.28, "neighbours": 2, "J_meV": 0.01}, {"pair": "Os–Os", "distance_Å": 5.51, "neighbours": 2, "J_meV": 0.1}, {"pair": "Os–Os", "distance_Å": 6.31, "neighbours": 2, "J_meV": 0.0}]}, "structure": {"cell": {"a": 9.044, "b": 4.834, "c": 8.332}, "sites": [["Os", "4a", 0.1305, 0.0751, 0], ["O", "4a", 0.2357, 0.9343, 0.1418], ["F", "4a", -0.0001, 0.7818, 0.9858], ["F", "4a", 0.0022, 0.2524, 0.139], ["F", "4a", 0.013, 0.2317, 0.838], ["F", "4a", 0.2377, 0.4009, 0.9847], ["F", "4a", 0.2385, 0.9317, 0.8303]], "relaxed_in": "r²SCAN+rVV10", "starting_structure": "a measured one from the Crystallography Open Database"}, "ground_state": {"method": "r²SCAN+rVV10", "program": "dft", "energy_above_hull_meV_per_atom": 0, "magnetic_order": "ferromagnetic", "kind_of_order_is_decided_in_this_method": false}, "notes_on_the_results": {"notes": ["They are fitted to E = −Σ J e·e over pairs of unit vectors, so a positive J favours parallel spins. There are 7 couplings, out to 6.3 Å, which take in those of longer bonds. The fit misses the energies by 0.00 meV per spin, where those energies span 1.1 meV per spin.", "All of one atom's couplings add up to: Os +1.33 meV.", "In the model this order is stable against every small turn, so no spiral, canting or other order lies lower.", "The magnons are from linear spin-wave theory without anisotropy. Their stiffness is the geometric mean of three principal values that run from 5.1 to 19 meV Å².", "The remaining notes are on the crystal's structure and ground state.", "Its volume ends 6% smaller than in the measured structure from which it began. The calculation leaves out thermal and zero-point expansion.", "The magnetic order is undecided, since the lowest states are too close to rank with confidence.", "The gap depends on the order: in r²SCAN+rVV10 and on the same k-points, another state, with opposed spins and no net moment, has a gap that is 0.06 eV wider."]}, "run_times": {"this_property": ["r²SCAN+rVV10 single point, 14 runs (spin-polarised): from 10 s (28 atoms, 24 k-points) to 33 s (56 atoms, 3×3×3 k-mesh) on 16 vCPUs, summing to 4.5 min.", "r²SCAN+rVV10 single point (28 atoms, 24 k-points, spin-polarised): 42 s on 4 vCPUs (Intel Xeon).", "UppASD, classical Heisenberg Monte Carlo temperature scan with the model's ground state and spin waves (4 spins and 28 couplings per cell, supercells of some thousands of spins): 22 s on 16 vCPUs (AMD EPYC).", "Together these used 81 vCPU-minutes."]}}